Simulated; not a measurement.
{"formula": "LuScSi2O7", "space_group": "C2/m", "property": "random alloy", "of": {"alloy": "(Lu1-xScx)2Si2O7", "x": 0.5}, "method": {"name": "r²SCAN on a special quasirandom cell of 110 atoms, at 0 K and without the entropy of mixing; the gap is HSE06's without spin–orbit coupling, self-consistent on one k-point, plus what a dense mesh adds in the end members, and with degenerate band edges averaged", "program": "The DFT code, and icet 4.0 for the arrangement", "known_error": "In our tests on 19 crystals other than halides to which it gave over 6 eV, HSE06 missed the measured gap, mostly an edge of absorption, by 0.65 eV on average, and was usually too narrow; in 15 alloys, mostly of tetrahedral semiconductors, its bowing was 0.2 eV off on average."}, "notes": ["The distances are means over each shared site's 6 nearest atoms.", "Coordinates of k are in the reciprocal axes of the conventional cell."], "values": {"band_gap_eV": 6.48, "band_gap_with_spin_orbit_eV": 6.39, "gap_type": "indirect", "valence_top_at": "Γ", "conduction_bottom_at": "zone-boundary point k = (0, 1, 0)", "least_direct_gap_eV": 6.65, "bowing_at_this_x_eV": 1.81, "bowing_with_spin_orbit_eV": 1.99, "end_members_gaps_in_this_structure_eV": {"Lu2Si2O7": 6.54, "Sc2Si2O7": 6.39}, "mixing_energy_meV_per_atom": 4.4, "interaction_parameter_eV_per_shared_site": 0.097, "formation_energy_eV_per_atom": -3.458, "density_g_per_cm3": 4.88, "volume_Å3_per_atom": 12.01, "volume_above_vegards_law_percent": -0.1, "mean_nearest_neighbour_distances_Å": {"Lu–O": 2.21, "Sc–O": 2.14}}, "structure": {"cell": {"a": 6.643, "b": 8.653, "c": 4.705, "beta": 102.4}, "sites": [[{"Lu": 0.5, "Sc": 0.5}, "4g", 0, 0.3083, 0], ["Si", "4i", 0.2218, 0, 0.4102], ["O", "2c", 0, 0, 0.5], ["O", "4i", 0.3886, 0, 0.7183], ["O", "8j", 0.2363, 0.1545, 0.2169]], "relaxed_in": "r²SCAN", "starting_structure": "one between the relaxed Lu2Si2O7 and Sc2Si2O7, both begun in the structure of Lu2Si2O7, which is a measured one from the Crystallography Open Database"}, "ground_state": {"method": "r²SCAN", "program": "dft", "energy_above_hull_meV_per_atom": 4}, "notes_on_the_results": {"notes": ["The gap with spin–orbit coupling is HSE06's, less the 0.09 eV that the coupling takes from r²SCAN's gap in this cell.", "The bowing is of the gap from Γ to zone-boundary point k = (0, 1, 0), which is 7.47 eV in Lu2Si2O7 and 6.39 in Sc2Si2O7.", "The structure is the supercell's average, in Lu2Si2O7's symmetry, and the atoms lie up to 0.15 Å from its sites. A learned potential took the relaxation's first steps, and DFT finished it.", "The formation energy is relative to hcp Lu (ferromagnetic in r²SCAN, unlike the real metal; the moments lower that metal by about 25 meV per Lu atom), hcp Sc (ferromagnetic in r²SCAN, unlike the real metal; the moments lower that metal by about 40 meV per Sc atom), diamond Si and O₂ molecules."]}, "run_times": {"this_property": ["r²SCAN single point, 3 runs (11 atoms): from 6 s (75 k-points, spin-polarised) to 16 s (288 k-points) on 4 vCPUs, summing to 30 s.", "r²SCAN relaxation (11 atoms, 75 k-points, 5 steps): 9 s on 4 vCPUs (Intel Xeon 6975P-C).", "r²SCAN single point with band energies, 2 runs (11 atoms, 75 k-points): 8 s (bands at 5 k-points) and 14 s (bands at 114 k-points) on 4 vCPUs (Intel Xeon).", "The learned potential PET-MAD, first guess at the structure, which DFT may not use (11 atoms): 15 s on 4 vCPUs (AMD EPYC).", "r²SCAN single point, 3 runs (11 atoms): from 8 s (80 k-points) to 10 s (324 k-points) on 4 vCPUs (Intel Xeon), summing to 27 s.", "r²SCAN relaxation (11 atoms, 80 k-points, 4 steps): 8 s on 4 vCPUs (Intel Xeon).", "r²SCAN relaxation (110 atoms, 2×2×2 k-mesh, 4 steps): 74 s on 16 vCPUs (Intel Xeon).", "r²SCAN single point with band energies, 2 runs: 6 s (11 atoms, 80 k-points, bands at 145 k-points) and 24 s (110 atoms, 1 k-point, bands at 6 k-points) on 16 vCPUs (Intel Xeon).", "r²SCAN single point with band energies, 3 runs (11 atoms): from 5 s (80 k-points, bands at 11 k-points) to 6 s (10 k-points, bands at 5 k-points) on 4 vCPUs (Intel Xeon), summing to 16 s.", "The learned potential PET-MAD, relaxations of the shaken end members, with the choice of their supercell (110 atoms): 61 s on 4 vCPUs (Intel Xeon).", "HSE06 single point with band energies, 4 runs (11 atoms, bands at 5 k-points): from 9 s (36 k-points) to 16 s (10 k-points) on 16 vCPUs, summing to 46 s.", "icet and the learned potential PET-MAD, search for a special quasirandom structure, and its relaxation to start DFT from (110 atoms): 55 s on 4 vCPUs (Intel Xeon).", "r²SCAN+SOC single point with band energies, 2 runs (11 atoms, 10 k-points, bands at 5 k-points): 9 to 13 s each on 4 vCPUs (Intel Xeon).", "r²SCAN+SOC single point with band energies (110 atoms, 1 k-point, bands at 2 k-points): 53 s on 16 vCPUs (Intel Xeon).", "HSE06 single point with unfolded bands (110 atoms, 1 k-point, bands at 5 k-points): 33 min on 16 vCPUs (Intel Xeon).", "Together these used 10 vCPU-hours.", "Its runs, timed or not, include those on its pure end members."]}}